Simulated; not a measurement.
{"what": "Decomposition of Al(N(CH3)2)2Cp in the gas", "formula": "AlC9H17N2", "abbreviations": {"Cp": "cyclopentadienyl, C5H5"}, "about": "The first step by which one uncharged molecule falls into two, in the gas, which competes with atomic layer deposition. Routes of several steps, chains of radicals, reactions between molecules and those on surfaces weren't searched, and any of them can be far faster. The molecule is a precursor, a co-reactant or a possible by-product of a cycle that deposits a conductor, and may never have been made. Formulas show which atoms are joined, and no multiple bonds.", "method": {"program": "The DFT code, in Gaussian basis sets, with all electrons and scalar relativity (X2C), but for the values that are marked as in plane waves.", "search": "The learned potential OrbMol-v2 searched each species' shapes, conformers and spins. It also ranked the breaking of every bond outside a ring, and the usual eliminations, in which an atom or group moves through a ring of up to six to another that then leaves. It sought the saddles of up to six with low products. DFT followed the loss of each ligand from a metal, and what the potential found likeliest of the rest. Retro-ene steps, those that break two bonds of a ring, and most within one alkyl group weren't searched.", "structures": "The lowest few forms of each low spin, and the saddles, were relaxed in PBE0-D3(BJ), which also gave the harmonic vibrations. That used x2c-TZVPPall on C and H, and the energies' basis on other atoms.", "energies": "Single points on those structures, each with a search for lower electronic states, in x2c-TZVPPall (quadruple zeta from K on) with added diffuse functions, and with no counterpoise correction. Open shells are unrestricted, and so is a singlet where that lowers it. Each species has the spin that is lowest in ωB97M-V, which is the main method, and a saddle has the molecule's. ωB97M(2) is a double hybrid, which can fail badly for a partly filled d shell.", "CCSD(T)": "On restricted Hartree–Fock orbitals, in x2c-TZVPPall, plus MP2's change on going to x2c-QZVPPall with added diffuse functions. Hf to Hg instead have cc-pwCVTZ-PP and cc-pwCVQZ-PP, with core potentials. The valence is correlated, with any shells just under it. It isn't extrapolated to a complete basis.", "plane_waves": "Four functionals that are used on metals' surfaces are shown for comparison, and enter no rate. They are PAW single points on the same structures and spins, with 10 Å or more between periodic images, and cutoffs centred on 510 or 570 eV. RPBE has no dispersion, and optB88-vdW is close kin to rev-vdW-DF2, so their agreement shows little.", "thermal_terms": "An ideal gas of rigid rotors with unscaled harmonic vibrations, in one conformer. The entropy of modes under about 100 cm⁻¹ is damped by Grimme's formula. All the methods share these terms, and the spin–orbit shift.", "charges_and_bond_orders": "Intrinsic charges come from the DFT code's own form of intrinsic atomic orbitals, and bond orders are Wiberg–Mayer indices in similar orbitals.", "rates": "A channel with a saddle has transition-state theory's rate, with no tunnelling. One without is a rough ceiling, as no path was calculated: the equilibrium constant, times the rate at which its products would rejoin at every collision of hard spheres 5 Å across. That ceiling and kT/h cap every channel. A barrier to rejoining, a change of spin or the need to line up can make the real rate lower by powers of ten. Each is then slowed to 100 Pa of N2 by Lindemann and Hinshelwood's formula, with strong collisions and harmonic states. They're forward rates alone, and an error of 10 kJ/mol changes one 8-fold at 300 °C. The shared entropies' error can be tenfold too, and isn't in the spread."}, "check_against_measurements": "A check on 9 measured activation energies (of β-hydride elimination from alkyls of B, Al and Ga, and of the decay of SiH4, Si2H6 and GeH4) missed its marks, as only 5 gave a saddle in PBE0. With ωB97M-V added for such saddles, 9 of the same cases give one, and ωB97M-V is off by a mean of 10 kJ/mol (6.3%), and most on Si2H6, whose saddle lies under its products. Its changes between like molecules are 83% off, and too few are clear for a verdict. On 36 measured main-group bond enthalpies (nearly all to H, halogens or alkyls, and none of them to Ga or In), ωB97M-V is off by a mean of 10 kJ/mol (3.1%), and passes the marks that were set beforehand. Those had too few cases like this molecule's fastest channel to check it. Against 5 measured rates of silanes' and aluminium alkyls' eliminations at high pressure, the rates were off by a mean factor of 18.1 in ωB97M-V, 19.8 in PBE0-D3(BJ) and 86.0 in r²SCAN-D4. As free-energy barriers, in ωB97M-V, 8 differences between them of over 0.2 eV (0.68 on average) were 29% off, and 100% had the right sign. So ωB97M-V missed our pass mark (tenfold, with differences under 50% off and 85% right in sign). No transition metal's rate was checked, nor the slowing at low pressure.", "searched": {"starts_of_the_molecule": 36, "channels_ranked_by_the_learned_potential": 12, "saddles_sought": 6, "saddles_that_it_found": 5}, "channels": [{"reaction": "Al(N(CH3)2)2Cp → AlH(N(CH3)2)Cp + CH3NCH2", "how": "H moves from C to Al through a ring of 4 atoms, and the bond between that Al and N breaks", "products_less_the_molecule": {"enthalpy_at_298_K_kJ_per_mol": {"ωB97M-V": 148.8, "PBE0-D3(BJ)": 153.9, "r²SCAN-D4": 149.6, "ωB97M(2)": 145.3, "CCSD(T)": 143.7}, "agreement": "They agree on its sign, and span 10 kJ/mol, or 7% of ωB97M-V's.", "the_same_in_plane_waves": {"rev-vdW-DF2": 129.8, "r²SCAN+rVV10": 152.4, "optB88-vdW": 129.9, "RPBE": 84.1}, "PBE0-D3(BJ)_entropy_at_298_K_and_1_bar_J_per_mol_K": 177}, "saddle": {"notes": "It's the lowest of 32 tries with the learned potential, refined in PBE0-D3(BJ). Only the potential's own saddle, which lies close by, was followed downhill to both sides.", "over_the_molecule": {"enthalpy_at_298_K_kJ_per_mol": {"ωB97M-V": 179.0, "PBE0-D3(BJ)": 171.8, "r²SCAN-D4": 160.5, "ωB97M(2)": 180.0, "CCSD(T)": 178.0}, "agreement": "They agree on its sign, and span 19 kJ/mol, or 11% of ωB97M-V's.", "the_same_in_plane_waves": {"rev-vdW-DF2": 147.1, "r²SCAN+rVV10": 160.9, "optB88-vdW": 144.3, "RPBE": 145.4}, "PBE0-D3(BJ)_entropy_at_298_K_and_1_bar_J_per_mol_K": 1}, "in_PBE0-D3(BJ)": {"imaginary_wavenumber_cm⁻¹": 470, "breaking": [{"bond": "C–H", "length_Å": 1.847, "PBE0_order": 0.23}, {"bond": "Al–N", "length_Å": 1.99, "PBE0_order": 0.43}], "forming": [{"bond": "Al–H", "length_Å": 1.706, "PBE0_order": 0.52}], "atoms_Å": "Al 0.000 0.000 0.000; C 0.009 -1.787 -2.191; H 0.662 -2.612 -2.510; H -1.004 -2.014 -2.560; H 0.352 -0.883 -2.699; N 0.053 -1.615 -0.763; C -0.355 -2.800 -0.059; H 0.287 -3.655 -0.314; H -0.290 -2.652 1.022; H -1.392 -3.096 -0.288; C 2.209 0.515 0.174; H 2.449 -0.540 0.094; H 2.808 1.107 0.870; H 0.950 -0.017 1.416; N 1.491 1.062 -0.779; C 1.443 2.513 -0.806; H 1.405 2.955 0.198; H 0.568 2.844 -1.362; H 2.329 2.903 -1.313; C -1.909 1.244 -1.039; H -1.633 1.854 -1.886; C -2.752 0.145 -1.055; H -3.205 -0.286 -1.936; C -2.859 -0.369 0.256; H -3.408 -1.255 0.541; C -2.082 0.406 1.103; H -1.970 0.292 2.171; C -1.442 1.429 0.308; H -0.996 2.331 0.705"}}, "forward_rate_at_300_°C": {"log10_per_s_in_100_Pa_of_N2": {"ωB97M-V": -3.3, "PBE0-D3(BJ)": -2.6, "r²SCAN-D4": -1.6, "ωB97M(2)": -3.4, "CCSD(T)": -3.2}, "in_ωB97M-V": {"at_high_pressure": {"log10_per_s": -3.3, "Arrhenius_energy_kJ_per_mol": 182, "log10_of_the_prefactor_per_s": 13.4}, "log10_of_the_share_of_10_Pa_of_this_reactant_that_this_step_alone_would_split_at_equilibrium": -0.3}}}, {"reaction": "Al(N(CH3)2)2Cp → Al(CH3NCH2)Cp + HN(CH3)2", "how": "H moves from C to N through a ring of 5 atoms, and the bond between that N and Al breaks", "products_less_the_molecule": {"enthalpy_at_298_K_kJ_per_mol": {"ωB97M-V": 245.6, "PBE0-D3(BJ)": 239.7, "r²SCAN-D4": 241.3, "ωB97M(2)": 246.2, "CCSD(T)": 247.2}, "agreement": "They agree on its sign, and span 8 kJ/mol, or 3% of ωB97M-V's.", "the_same_in_plane_waves": {"rev-vdW-DF2": 231.6, "r²SCAN+rVV10": 243.5, "optB88-vdW": 239.4, "RPBE": 178.0}, "PBE0-D3(BJ)_entropy_at_298_K_and_1_bar_J_per_mol_K": 182}, "saddle": {"notes": "It's the lowest of 24 tries with the learned potential, refined in PBE0-D3(BJ). Only the potential's own saddle, which lies close by, was followed downhill to both sides. In ωB97M-V's enthalpy it lies below the separate products.", "over_the_molecule": {"enthalpy_at_298_K_kJ_per_mol": {"ωB97M-V": 212.9, "PBE0-D3(BJ)": 197.3, "r²SCAN-D4": 196.5, "ωB97M(2)": 216.3, "CCSD(T)": 217.2}, "agreement": "They agree on its sign, and span 21 kJ/mol, or 10% of ωB97M-V's.", "the_same_in_plane_waves": {"rev-vdW-DF2": 189.0, "r²SCAN+rVV10": 196.3, "optB88-vdW": 196.8, "RPBE": 186.8}, "PBE0-D3(BJ)_entropy_at_298_K_and_1_bar_J_per_mol_K": -8}, "in_PBE0-D3(BJ)": {"imaginary_wavenumber_cm⁻¹": 1263, "breaking": [{"bond": "C–H", "length_Å": 1.555, "PBE0_order": 0.32}, {"bond": "Al–N", "length_Å": 1.943, "PBE0_order": 0.49}], "forming": [{"bond": "N–H", "length_Å": 1.232, "PBE0_order": 0.47}], "atoms_Å": "Al 0.000 0.000 0.000; C -0.004 -1.848 -2.406; H 0.800 -2.436 -2.871; H -0.816 -2.558 -2.173; H -0.381 -1.154 -3.164; N 0.464 -1.139 -1.262; C 0.951 -1.911 -0.101; H 1.911 -2.419 -0.290; H 1.677 -0.697 0.546; H 0.244 -2.681 0.252; C 1.985 0.946 1.970; H 3.050 0.911 2.226; H 1.628 1.965 2.156; H 1.455 0.272 2.648; N 1.769 0.529 0.603; C 2.663 1.169 -0.344; H 2.466 2.246 -0.421; H 2.522 0.715 -1.325; H 3.708 1.043 -0.043; C -1.625 1.506 -0.513; H -1.571 2.115 -1.402; C -2.234 0.235 -0.412; H -2.683 -0.316 -1.222; C -2.044 -0.240 0.901; H -2.357 -1.199 1.281; C -1.330 0.751 1.626; H -1.033 0.687 2.661; C -1.081 1.832 0.752; H -0.536 2.731 0.996"}}, "forward_rate_at_300_°C": {"log10_per_s_in_100_Pa_of_N2": {"ωB97M-V": -6.7, "PBE0-D3(BJ)": -5.3, "r²SCAN-D4": -5.2, "ωB97M(2)": -7.0, "CCSD(T)": -7.1}, "in_ωB97M-V": {"at_high_pressure": {"log10_per_s": -6.7, "Arrhenius_energy_kJ_per_mol": 218, "log10_of_the_prefactor_per_s": 13.1}, "log10_of_the_share_of_10_Pa_of_this_reactant_that_this_step_alone_would_split_at_equilibrium": -4.3}}}, {"reaction": "Al(N(CH3)2)2Cp → Al(N(CH3)2)2 + Cp", "how": "a ligand leaves the metal", "products_less_the_molecule": {"enthalpy_at_298_K_kJ_per_mol": {"ωB97M-V": 337.1, "PBE0-D3(BJ)": 312.0, "r²SCAN-D4": 301.0, "ωB97M(2)": 325.7, "CCSD(T)": 317.3}, "agreement": "They agree on its sign, and span 36 kJ/mol, or 11% of ωB97M-V's.", "the_same_in_plane_waves": {"rev-vdW-DF2": 292.7, "r²SCAN+rVV10": 303.9, "optB88-vdW": 289.0, "RPBE": 238.7}, "PBE0-D3(BJ)_entropy_at_298_K_and_1_bar_J_per_mol_K": 203}, "ceiling_on_the_forward_rate_at_300_°C": {"log10_per_s_in_100_Pa_of_N2": {"ωB97M-V": -10.3, "PBE0-D3(BJ)": -8.1, "r²SCAN-D4": -7.1, "ωB97M(2)": -9.3, "CCSD(T)": -8.5}, "in_ωB97M-V": {"at_high_pressure": {"log10_per_s": -10.3, "Arrhenius_energy_kJ_per_mol": 335, "log10_of_the_prefactor_per_s": 20.2}, "log10_of_the_share_of_10_Pa_of_this_reactant_that_this_step_alone_would_split_at_equilibrium": -8.0}}}, {"reaction": "Al(N(CH3)2)2Cp → Al(N(CH3)2)(CH3N)Cp + CH3", "how": "a covalent bond breaks", "products_less_the_molecule": {"enthalpy_at_298_K_kJ_per_mol": {"ωB97M-V": 347.4, "PBE0-D3(BJ)": 336.0, "r²SCAN-D4": 308.9, "ωB97M(2)": 353.4, "CCSD(T)": 345.9}, "agreement": "They agree on its sign, and span 45 kJ/mol, or 13% of ωB97M-V's.", "the_same_in_plane_waves": {"rev-vdW-DF2": 338.7, "r²SCAN+rVV10": 311.0, "optB88-vdW": 330.0, "RPBE": 289.1}, "PBE0-D3(BJ)_entropy_at_298_K_and_1_bar_J_per_mol_K": 184}, "ceiling_on_the_forward_rate_at_300_°C": {"log10_per_s_in_100_Pa_of_N2": {"ωB97M-V": -12.0, "PBE0-D3(BJ)": -11.0, "r²SCAN-D4": -8.5, "ωB97M(2)": -12.6, "CCSD(T)": -11.9}, "in_ωB97M-V": {"at_high_pressure": {"log10_per_s": -12.0, "Arrhenius_energy_kJ_per_mol": 347, "log10_of_the_prefactor_per_s": 19.6}, "log10_of_the_share_of_10_Pa_of_this_reactant_that_this_step_alone_would_split_at_equilibrium": -9.0}}}, {"reaction": "Al(N(CH3)2)2Cp → Al(N(CH3)2)Cp + N(CH3)2", "how": "a ligand leaves the metal", "products_less_the_molecule": {"enthalpy_at_298_K_kJ_per_mol": {"ωB97M-V": 364.3, "PBE0-D3(BJ)": 332.2, "r²SCAN-D4": 321.9, "ωB97M(2)": 358.3, "CCSD(T)": 357.2}, "agreement": "They agree on its sign, and span 42 kJ/mol, or 12% of ωB97M-V's.", "the_same_in_plane_waves": {"rev-vdW-DF2": 327.2, "r²SCAN+rVV10": 323.3, "optB88-vdW": 329.8, "RPBE": 268.9}, "PBE0-D3(BJ)_entropy_at_298_K_and_1_bar_J_per_mol_K": 197}, "ceiling_on_the_forward_rate_at_300_°C": {"log10_per_s_in_100_Pa_of_N2": {"ωB97M-V": -13.1, "PBE0-D3(BJ)": -10.2, "r²SCAN-D4": -9.2, "ωB97M(2)": -12.5, "CCSD(T)": -12.4}, "in_ωB97M-V": {"at_high_pressure": {"log10_per_s": -13.1, "Arrhenius_energy_kJ_per_mol": 361, "log10_of_the_prefactor_per_s": 19.9}, "log10_of_the_share_of_10_Pa_of_this_reactant_that_this_step_alone_would_split_at_equilibrium": -9.4}}}, {"reaction": "Al(N(CH3)2)2Cp → AlCp + CH3N(CH3)N(CH3)CH3", "how": "an elimination", "products_less_the_molecule": {"enthalpy_at_298_K_kJ_per_mol": {"ωB97M-V": 257.4, "PBE0-D3(BJ)": 257.4, "r²SCAN-D4": 278.9, "ωB97M(2)": 252.2, "CCSD(T)": 262.7}, "agreement": "They agree on its sign, and span 27 kJ/mol, or 10% of ωB97M-V's.", "the_same_in_plane_waves": {"rev-vdW-DF2": 237.7, "r²SCAN+rVV10": 278.4, "optB88-vdW": 249.2, "RPBE": 208.7}, "PBE0-D3(BJ)_entropy_at_298_K_and_1_bar_J_per_mol_K": 143}, "saddle": "In 24 tries the learned potential found no saddle that joins these, which doesn't show that there is none. It has no rate."}], "these_channels_together": {"conditions": "10 Pa of the vapour in 100 Pa of N2. In ωB97M-V at 300 °C the fastest is Al(N(CH3)2)2Cp → AlH(N(CH3)2)Cp + CH3NCH2, which has the rate of its saddle. It's for single molecules, with no oligomer counted.", "fastest_of_them_at_300_°C": "the same in every method", "log10_of_the_forward_rate_per_s": {"100 °C": {"ωB97M-V": -12.1, "PBE0-D3(BJ)": -11.1, "r²SCAN-D4": -9.6, "ωB97M(2)": -12.3, "CCSD(T)": -12.0}, "200 °C": {"ωB97M-V": -6.8, "PBE0-D3(BJ)": -6.0, "r²SCAN-D4": -4.7, "ωB97M(2)": -6.9, "CCSD(T)": -6.7}, "300 °C": {"ωB97M-V": -3.3, "PBE0-D3(BJ)": -2.6, "r²SCAN-D4": -1.6, "ωB97M(2)": -3.4, "CCSD(T)": -3.2}, "400 °C": {"ωB97M-V": -0.8, "PBE0-D3(BJ)": -0.2, "r²SCAN-D4": 0.6, "ωB97M(2)": -0.9, "CCSD(T)": -0.7}}, "spread_across_methods_in_powers_of_ten": {"100 °C": 2.7, "200 °C": 2.1, "300 °C": 1.8, "400 °C": 1.5}, "°C_at_which_the_forward_rate_reaches_0.01_per_s": {"ωB97M-V": 345, "PBE0-D3(BJ)": 325, "r²SCAN-D4": 285, "ωB97M(2)": 350, "CCSD(T)": 345}, "°C_at_which_Al(N(CH3)2)2Cp → AlH(N(CH3)2)Cp + CH3NCH2_alone_would_split_1%_of_10_Pa_of_its_reactant_at_equilibrium": {"ωB97M-V": 175, "PBE0-D3(BJ)": 190, "r²SCAN-D4": 180, "ωB97M(2)": 165, "CCSD(T)": 160}}, "species": [{"species": "Al(N(CH3)2)2Cp", "spin_in_ωB97M-V": "singlet", "in_PBE0-D3(BJ)": {"ligands": [{"ligand": "N(CH3)2", "count": 2, "distances_Å": {"Al–N": [1.798]}, "summed_bond_order": 0.8, "intrinsic_charge_e": -0.42}, {"ligand": "Cp", "count": 1, "distances_Å": {"Al–C": [2.183, 2.233, 2.262, 2.37, 2.4]}, "summed_bond_order": 0.97, "intrinsic_charge_e": -0.39}], "centre's_charge_e": {"intrinsic": 1.22, "Bader": 2.44}, "dipole_moment_D": 0.91, "highest_filled_level_eV": -5.62, "orbital_gap_eV": 5.34, "zero_point_energy_kJ_per_mol": 653.7, "entropy_at_298_K_J_per_mol_K": 495, "atoms_Å": "Al 0.000 0.000 0.000; C -0.297 -1.680 -2.352; H 0.419 -1.888 -3.161; H -0.929 -2.579 -2.251; H -0.937 -0.865 -2.694; N 0.384 -1.339 -1.137; C 1.313 -2.370 -0.747; H 2.088 -2.534 -1.512; H 1.822 -2.109 0.182; H 0.810 -3.338 -0.590; C 1.732 1.481 1.801; H 2.427 1.018 2.518; H 2.152 2.468 1.549; H 0.793 1.652 2.328; N 1.548 0.665 0.633; C 2.802 0.477 -0.055; H 3.260 1.443 -0.317; H 2.657 -0.083 -0.978; H 3.536 -0.064 0.562; C -1.880 1.094 -0.621; H -1.922 1.641 -1.550; C -2.357 -0.217 -0.398; H -2.763 -0.876 -1.148; C -2.105 -0.557 0.937; H -2.302 -1.514 1.397; C -1.490 0.552 1.568; H -1.185 0.605 2.602; C -1.369 1.587 0.609; H -0.936 2.561 0.773"}}, {"species": "Al(N(CH3)2)2", "spin_in_ωB97M-V": "doublet", "in_PBE0-D3(BJ)": {"ligands": [{"ligand": "N(CH3)2", "count": 2, "distances_Å": {"Al–N": [1.789]}, "summed_bond_order": 0.92, "intrinsic_charge_e": -0.38}], "centre's_charge_e": {"intrinsic": 0.76, "Bader": 1.62}, "atoms_Å": "Al 0.000 0.000 0.000; C -2.225 0.839 1.603; H -3.264 0.517 1.436; H -2.061 1.750 1.024; H -2.136 1.103 2.666; N -1.280 -0.186 1.235; C -1.411 -1.365 2.055; H -0.659 -2.112 1.786; H -1.284 -1.135 3.123; H -2.399 -1.833 1.939; C 0.889 1.719 -2.081; H 1.839 1.313 -1.725; H 0.797 1.467 -3.147; H 0.951 2.814 -2.011; N -0.213 1.198 -1.311; C -1.487 1.675 -1.792; H -1.624 1.444 -2.858; H -1.582 2.765 -1.682; H -2.311 1.211 -1.247"}}, {"species": "Cp", "spin_in_ωB97M-V": "doublet", "in_PBE0-D3(BJ)": {"bond_lengths_Å": {"C–H": [1.08], "C–C": [1.36, 1.37, 1.42, 1.44, 1.47]}, "atoms_Å": "C 0.000 0.000 0.000; H 0.212 0.166 -1.048; C 0.111 0.969 1.029; H 0.420 1.994 0.902; C -0.247 0.355 2.200; H -0.275 0.806 3.182; C -0.596 -1.044 1.906; H -0.916 -1.769 2.640; C -0.442 -1.245 0.572; H -0.614 -2.160 0.027"}}, {"species": "Al(N(CH3)2)Cp", "spin_in_ωB97M-V": "doublet", "in_PBE0-D3(BJ)": {"ligands": [{"ligand": "N(CH3)2", "count": 1, "distances_Å": {"Al–N": [1.804]}, "summed_bond_order": 0.87, "intrinsic_charge_e": -0.4}, {"ligand": "Cp", "count": 1, "distances_Å": {"Al–C": [2.208, 2.209, 2.354, 2.356, 2.463]}, "summed_bond_order": 1.05, "intrinsic_charge_e": -0.36}], "centre's_charge_e": {"intrinsic": 0.77, "Bader": 1.66}, "atoms_Å": "Al 0.000 0.000 0.000; C 1.440 -1.737 -1.698; H 0.979 -2.479 -2.365; H 2.447 -1.530 -2.091; H 1.559 -2.205 -0.716; N 0.646 -0.539 -1.596; C 0.471 0.101 -2.871; H -0.033 -0.558 -3.593; H -0.132 1.006 -2.780; H 1.433 0.391 -3.319; C -1.666 1.389 -0.417; H -2.183 1.273 -1.357; C -2.049 0.820 0.824; H -2.896 0.171 0.982; C -1.130 1.241 1.803; H -1.119 0.927 2.835; C -0.152 2.035 1.175; H 0.710 2.479 1.648; C -0.486 2.145 -0.199; H 0.057 2.706 -0.943"}}, {"species": "N(CH3)2", "spin_in_ωB97M-V": "doublet", "in_PBE0-D3(BJ)": {"bond_lengths_Å": {"C–H": [1.09, 1.1], "C–N": [1.43]}, "atoms_Å": "C 0.000 0.000 0.000; H 0.303 0.885 -0.580; H 0.842 -0.690 0.051; H -0.813 -0.475 -0.570; N -0.434 0.366 1.310; C -1.540 1.269 1.267; H -2.394 0.826 0.733; H -1.858 1.538 2.274; H -1.280 2.189 0.720"}}, {"species": "Al(N(CH3)2)(CH3N)Cp", "spin_in_ωB97M-V": "doublet", "in_PBE0-D3(BJ)": {"ligands": [{"ligand": "CH3N", "count": 1, "distances_Å": {"Al–N": [1.811]}, "summed_bond_order": 0.83, "intrinsic_charge_e": -0.44}, {"ligand": "N(CH3)2", "count": 1, "distances_Å": {"Al–N": [1.789]}, "summed_bond_order": 0.82, "intrinsic_charge_e": -0.4}, {"ligand": "Cp", "count": 1, "distances_Å": {"Al–C": [2.193, 2.209, 2.277, 2.311, 2.362]}, "summed_bond_order": 0.97, "intrinsic_charge_e": -0.38}], "centre's_charge_e": {"intrinsic": 1.22, "Bader": 2.44}, "atoms_Å": "Al 0.000 0.000 0.000; C -1.206 -2.685 0.010; H -0.903 -3.712 -0.230; H -1.396 -2.621 1.094; H -2.191 -2.536 -0.464; N -0.312 -1.715 -0.489; C -1.282 0.551 -2.443; H -0.782 0.877 -3.367; H -2.331 0.874 -2.514; H -1.263 -0.540 -2.426; N -0.632 1.089 -1.272; C -0.593 2.524 -1.305; H -0.045 2.898 -2.183; H -0.105 2.932 -0.419; H -1.602 2.959 -1.352; C 0.277 1.288 1.774; H -0.349 2.157 1.897; C 1.489 1.228 1.040; H 1.949 2.042 0.503; C 1.979 -0.100 1.122; H 2.869 -0.476 0.642; C 1.087 -0.847 1.919; H 1.157 -1.905 2.116; C 0.032 -0.002 2.310; H -0.828 -0.287 2.897"}}, {"species": "CH3", "spin_in_ωB97M-V": "doublet", "in_PBE0-D3(BJ)": {"bond_lengths_Å": {"C–H": [1.08]}, "atoms_Å": "C 0.000 0.000 0.000; H 0.208 0.568 0.894; H -0.318 -1.029 0.076; H 0.110 0.460 -0.970"}}, {"species": "AlH(N(CH3)2)Cp", "spin_in_ωB97M-V": "singlet", "in_PBE0-D3(BJ)": {"ligands": [{"ligand": "N(CH3)2", "count": 1, "distances_Å": {"Al–N": [1.786]}, "summed_bond_order": 0.85, "intrinsic_charge_e": -0.4}, {"ligand": "Cp", "count": 1, "distances_Å": {"Al–C": [2.131, 2.132]}, "summed_bond_order": 0.64, "intrinsic_charge_e": -0.39}, {"ligand": "H", "count": 1, "distances_Å": {"Al–H": [1.569]}, "summed_bond_order": 0.92, "intrinsic_charge_e": -0.22}], "centre's_charge_e": {"intrinsic": 1.01, "Bader": 2.32}, "atoms_Å": "Al 0.000 0.000 0.000; C 2.839 0.148 -0.478; H 3.515 0.832 0.056; H 2.494 0.664 -1.376; H 3.445 -0.710 -0.805; N 1.733 -0.261 0.343; C 2.165 -0.950 1.534; H 1.305 -1.250 2.139; H 2.809 -0.317 2.161; H 2.738 -1.857 1.296; C -1.638 -0.165 -1.904; H -1.985 -1.116 -2.282; C -2.377 0.739 -1.134; H -3.384 0.585 -0.778; C -1.550 1.817 -0.797; H -1.819 2.657 -0.174; C -0.275 1.606 -1.375; H 0.551 2.301 -1.386; C -0.330 0.351 -2.076; H 0.448 -0.059 -2.703; H -0.976 -0.573 1.086"}}, {"species": "CH3NCH2", "spin_in_ωB97M-V": "singlet", "in_PBE0-D3(BJ)": {"bond_lengths_Å": {"C–H": [1.09, 1.1], "C–N": [1.26, 1.44]}, "atoms_Å": "C 0.000 0.000 0.000; H 0.490 0.944 -0.275; H -1.029 0.052 0.350; N 0.572 -1.117 -0.072; C 1.933 -1.149 -0.540; H 2.561 -1.608 0.227; H 1.991 -1.792 -1.421; H 2.336 -0.158 -0.790"}}, {"species": "Al(CH3NCH2)Cp", "spin_in_ωB97M-V": "singlet", "in_PBE0-D3(BJ)": {"ligands": [{"ligand": "CH3NCH2", "count": 1, "distances_Å": {"Al–C": [1.905], "Al–N": [1.734]}, "summed_bond_order": 1.63, "intrinsic_charge_e": -0.83}, {"ligand": "Cp", "count": 1, "distances_Å": {"Al–C": [2.184, 2.194, 2.214, 2.248, 2.267]}, "summed_bond_order": 1.07, "intrinsic_charge_e": -0.33}], "centre's_charge_e": {"intrinsic": 1.15, "Bader": 2.37}, "atoms_Å": "Al 0.000 0.000 0.000; C 0.306 -1.389 -1.268; H 1.219 -1.478 -1.871; H -0.223 -2.350 -1.264; N -0.560 -0.206 -1.628; C -1.150 -0.137 -2.919; H -1.815 -0.992 -3.115; H -0.394 -0.129 -3.719; H -1.746 0.774 -3.020; C 0.421 -0.008 2.228; H 0.716 -0.909 2.742; C -0.910 0.405 1.977; H -1.805 -0.101 2.302; C -0.862 1.599 1.212; H -1.711 2.147 0.837; C 0.499 1.904 0.969; H 0.867 2.736 0.389; C 1.290 0.908 1.601; H 2.366 0.843 1.569"}}, {"species": "HN(CH3)2", "spin_in_ωB97M-V": "singlet", "in_PBE0-D3(BJ)": {"bond_lengths_Å": {"C–H": [1.09, 1.1], "C–N": [1.45], "N–H": [1.01]}, "atoms_Å": "C 0.000 0.000 0.000; H -0.868 -0.658 0.091; H -0.229 0.743 -0.765; H 0.844 -0.614 -0.354; N 0.241 0.653 1.266; H 0.952 1.363 1.157; C 0.626 -0.271 2.308; H 1.496 -0.897 2.051; H -0.209 -0.944 2.522; H 0.853 0.274 3.225"}}, {"species": "AlCp", "spin_in_ωB97M-V": "singlet", "in_PBE0-D3(BJ)": {"ligands": [{"ligand": "Cp", "count": 1, "distances_Å": {"Al–C": [2.342, 2.342, 2.342, 2.343, 2.343]}, "summed_bond_order": 1.25, "intrinsic_charge_e": -0.29}], "centre's_charge_e": {"intrinsic": 0.29, "Bader": 0.79}, "atoms_Å": "Al 0.000 0.000 0.000; C 0.377 0.724 -2.195; H -0.031 0.168 -3.026; C -0.265 1.775 -1.506; H -1.249 2.164 -1.717; C 0.598 2.214 -0.479; H 0.390 2.998 0.232; C 1.773 1.434 -0.534; H 2.621 1.518 0.128; C 1.637 0.513 -1.595; H 2.361 -0.231 -1.885"}}, {"species": "CH3N(CH3)N(CH3)CH3", "spin_in_ωB97M-V": "singlet", "in_PBE0-D3(BJ)": {"bond_lengths_Å": {"C–H": [1.09, 1.1], "C–N": [1.44, 1.45], "N–N": [1.42]}, "atoms_Å": "C 0.000 0.000 0.000; H 0.943 -0.429 0.379; H -0.235 0.871 0.615; H 0.154 0.322 -1.029; N -1.109 -0.918 0.046; C -1.412 -1.346 1.396; H -1.725 -0.476 1.975; H -2.241 -2.055 1.388; H -0.559 -1.810 1.916; N -0.930 -1.963 -0.891; C -2.203 -2.443 -1.366; H -2.786 -2.981 -0.598; H -2.035 -3.134 -2.195; H -2.793 -1.600 -1.721; C -0.066 -3.041 -0.456; H -0.508 -3.676 0.328; H 0.159 -3.675 -1.314; H 0.878 -2.638 -0.084"}}], "relaxed_again_in_plane_waves": {"method": "From the same search, relaxed in rev-vdW-DF2 with the spin held, and with vibrations by finite differences. Its entropy is harmonic, at 1 bar, with softer modes raised to 50 cm⁻¹.", "species": [{"species": "Al(N(CH3)2)2Cp", "in_rev-vdW-DF2": {"spin": "singlet", "entropy_at_298_K_J_per_mol_K": 517, "wavenumbers_cm⁻¹_(imaginary_as_negative)": "39 61 74 93 107 114 128 174 187 191 235 242 252 262 288 297 304 378 438 583 592 629 674 729 744 777 824 827 838 888 971 982 986 1004 1054 1058 1059 1060 1081 1082 1110 1126 1128 1158 1163 1242 1260 1267 1328 1353 1394 1398 1418 1420 1424 1426 1428 1431 1439 1445 1452 1453 1471 1472 2837 2842 2852 2858 2867 2875 2877 2886 2975 2997 3008 3010 3107 3116 3125 3130 3142"}}]}, "run_times": ["search over shapes, conformers and spins, with the learned potential OrbMol-v2, 2 runs (25 to 29 atoms): 149 to 208 s each on 16 vCPUs (AMD EPYC).", "rev-vdW-DF2 relaxations and vibrations in plane waves, in the DFT code (29 atoms): 1,544 s on 16 vCPUs (AMD EPYC).", "single points in four functionals in plane waves, in the DFT code, 4 runs (29 atoms): 78 to 134 s each on 16 vCPUs (AMD EPYC).", "PBE0-D3(BJ) relaxations and vibrations, in the DFT code (29 atoms): 144 s on 16 vCPUs (AMD EPYC).", "single points in four functionals, with PBE0's charges and bond orders, in the DFT code, 3 runs (29 atoms): 101 to 144 s each on 16 vCPUs (AMD EPYC).", "survey of the ways to fall apart, with the learned potential OrbMol-v2 (29 atoms): 89 s on 16 vCPUs (AMD EPYC).", "CCSD(T) in a triple-zeta basis, and MP2 in a quadruple-zeta one, in the DFT code, 4 runs (25 to 29 atoms): 37 to 62 s each on one H200.", "search over shapes, conformers and spins, with the learned potential OrbMol-v2, 11 runs (4 to 21 atoms): 13 to 119 s each on 4 vCPUs (AMD EPYC, Intel Xeon).", "PBE0-D3(BJ) relaxations and vibrations, in the DFT code, 6 runs (18 to 25 atoms): 46 to 492 s each on 8 vCPUs (AMD EPYC).", "single points in four functionals, with PBE0's charges and bond orders, in the DFT code, 6 runs (18 to 25 atoms): 43 to 262 s each on 8 vCPUs (AMD EPYC).", "CCSD(T) in a triple-zeta basis, and MP2 in a quadruple-zeta one, in the DFT code, 4 runs (11 to 19 atoms): 16 to 1,501 s each on 16 vCPUs (AMD EPYC).", "single points in four functionals in plane waves, in the DFT code, 12 runs (4 to 25 atoms): 61 to 315 s each on 8 vCPUs (AMD EPYC).", "PBE0-D3(BJ) relaxations and vibrations, in the DFT code, 6 runs (4 to 11 atoms): 8 to 83 s each on 4 vCPUs (AMD EPYC).", "single points in four functionals, with PBE0's charges and bond orders, in the DFT code, 6 runs (4 to 11 atoms): 8 to 52 s each on 4 vCPUs (AMD EPYC).", "CCSD(T) in a triple-zeta basis, and MP2 in a quadruple-zeta one, in the DFT code, 4 runs (8 to 10 atoms): 8 to 84 s each on 8 vCPUs (AMD EPYC).", "CCSD(T) in a triple-zeta basis, and MP2 in a quadruple-zeta one, in the DFT code, in which at least one calculation stopped for want of memory (20 atoms): 250 s on 16 vCPUs (AMD EPYC).", "CCSD(T) in a triple-zeta basis, and MP2 in a quadruple-zeta one, in the DFT code, 2 runs (20 to 21 atoms): 253 to 1,067 s each on 32 vCPUs (AMD EPYC).", "CCSD(T) in a triple-zeta basis, and MP2 in a quadruple-zeta one, in the DFT code (4 atoms): 4 s on 4 vCPUs (AMD EPYC).", "search for a saddle point, with the learned potential OrbMol-v2, 6 runs (29 atoms): 363 to 869 s each on 16 vCPUs (AMD EPYC, Intel Xeon).", "PBE0-D3(BJ) saddle search and vibrations, in the DFT code, 2 runs (29 atoms): 134 to 144 s each on 16 vCPUs (AMD EPYC)."]}